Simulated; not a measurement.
{"formula": "Sr2IrN", "space_group": "P4/mmm", "property": "orbital make-up of the electronic states", "method": {"name": "r²SCAN+rVV10, with Löwdin's projections of the states", "program": "our DFT code", "known_error": "In our tests on 61 crystals, our DFT code and VASP agreed within 0.05 eV on a centre and 1 point on a share nine times in ten, but another choice of orbitals often changes a share by 10 to 60% of itself, and typically moves a centre by 0.1 eV, or by 0.3 for an early metal's d and 0.7 for a metal's p."}, "notes": ["Our DFT code projects the states on free atoms' orbitals, made orthogonal by Löwdin's method, and our own script averages over energy, so counts and shares are approximate.", "A shell's centre is the mean energy of the middle 80% of its filled states, over all its element's atoms, and its marks are the means around their 10% and 90% points. Its count includes its share of the bonds, so a formally empty shell has one too.", "What a shell has below the lowest energy that is counted, as in the 2s bands of N, O and F, is left out, so its count can be short.", "Energies are from the Fermi level, and states are counted down to −12 eV. A shell may have gaps between its marks, so its centre is a mean and needn't be a level. Weight in a distant band can pull a mark far out, and the centre too.", "Densities of states are of both spins, and are converged to about 5%, except beside narrow peaks and in dips. Those at the Fermi level are averaged over about 0.1 eV, so beside a steep edge they take in its tail.", "The rest of the states lies in shells that aren't named, such as most elements' outer s, or in no orbital, as between the atoms. Most metals' empty p shells aren't projected on, so their neighbours' counts and shares take in part of that weight.", "The empty d shell of Sr is projected on for the shares, and not for the counts.", "The d shell of Sr is wide enough to take in part of the neighbours' states, so its weight at the Fermi level can be too high.", "These states are calculated without spin–orbit coupling, which would split Ir 5d."], "values": {"filled_shells": {"Ir 5d": {"electrons_per_atom": 7.8, "centre_eV": -2.98, "lower_mark_eV": -6.1, "upper_mark_eV": -1.7}, "N 2p": {"electrons_per_atom": 4.3, "centre_eV": -5.19, "lower_mark_eV": -7.6, "upper_mark_eV": -2.2}}, "states_at_the_fermi_level_per_eV_per_atom": 0.53, "mean_states_per_eV_per_atom_in_ranges_from_the_fermi_level": {"−1.5 to 0 eV": 0.43, "−0.3 to 0 eV": 0.53, "0 to 0.3 eV": 0.49, "0 to 1.5 eV": 0.44}, "shares_at_the_fermi_level_percent": {"Sr 4d": 56, "Ir 5d": 17, "N 2p": 9, "the rest": 18}, "states_at_the_fermi_level_per_eV_per_atom_of_its_element": {"Sr 4d": 0.59, "Ir 5d": 0.37, "N 2p": 0.19}}, "structure": {"cell": {"a": 5.35, "c": 3.761}, "sites": [["Sr", "2e", 0, 0.5, 0.5], ["Ir", "1a", 0, 0, 0], ["N", "1b", 0, 0, 0.5]], "relaxed_in": "r²SCAN+rVV10", "starting_structure": "a calculated one from the Alexandria database"}, "ground_state": {"method": "r²SCAN+rVV10", "program": "our DFT code", "energy_above_hull_meV_per_atom": 7, "magnetic_order": "none"}, "notes_on_the_results": {"notes": ["Within 1.5 eV of the Fermi level the density of states, per eV and atom and averaged over about 0.1 eV, is highest (0.59) at the upper end of that range. Within 1.5 eV of the Fermi level it is lowest (0.22) at −1.45 eV."]}, "run_times": {"this_property": ["Our DFT code, r²SCAN+rVV10 single point with density of states, 2 runs (4 atoms, 490 k-points, 2,592-point k-mesh for the density of states): 25 to 26 s each on 4 vCPUs (AMD EPYC).", "Of these, the runs added for the analysis of the shells (methods run: r²SCAN+rVV10) used 1.7 vCPU-minutes.", "Of these, the runs added for the analysis of the Fermi level (methods run: r²SCAN+rVV10) used 1.7 vCPU-minutes.", "A calculation may also rest on runs that weren't added for it."]}}